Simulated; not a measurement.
{"formula": "C3H7ClOSn", "space_group": "P2_1/c", "property": "Mössbauer parameters", "of": {"nucleus": "119Sn"}, "method": {"name": "r²SCAN+rVV10", "program": "dft", "known_error": "In our tests its isomer shifts missed 27 measured ones by 0.12 mm/s on average, and its splittings were typically a quarter off, and too large for tin(II)."}, "notes": ["The parameters are for atoms at rest. Velocities are for the γ ray of 23.87 keV. The splitting has the sign of eQVzz, for the excited level's tabulated quadrupole moment Q of −132 mb (Stone, IAEA, INDC(NDS)-0833, 2021).", "The isomer shift is against CaSnO₃ or SnO₂, from the density at the nucleus by a straight line that is fitted to the measured shifts of 27 sites. How well it ranks similar crystals hasn't been tested.", "Spin–orbit coupling is left out, which can move the gradients at and beside Sn. In our tests it moved some heavy elements' by next to nothing, and Bi's in Bi₂Se₃ by over half.", "The remaining notes are on the crystal's structure and ground state.", "In a crystal of molecules, the gap in r²SCAN+rVV10 was typically 35 to 45% narrower than by G₀W₀ in our tests."], "values": {"sites": {"Sn": {"isomer_shift_mm_per_s": 3.3, "quadrupole_splitting_mm_per_s": 2.0, "Vzz_1e21_V_per_m2": -23.8, "asymmetry": 0.26, "Vzz_axis": "at 35° to its shortest bond (to O)"}}}, "structure": {"cell": {"a": 8.994, "b": 10.096, "c": 6.545, "beta": 105.2}, "sites": [["Sn", "4e", 0.0273, 0.1063, 0.3011], ["H", "4e", 0.2879, 0.0773, 0.8975], ["H", "4e", 0.303, 0.2463, 0.6279], ["H", "4e", 0.3237, 0.6598, 0.3357], ["H", "4e", 0.3652, 0.6226, 0.0914], ["H", "4e", 0.3689, 0.1227, 0.4774], ["H", "4e", 0.4826, 0.1671, 0.7307], ["H", "4e", 0.4941, 0.5725, 0.3336], ["C", "4e", 0.2885, 0.0455, 0.7378], ["C", "4e", 0.3642, 0.152, 0.6366], ["C", "4e", 0.3727, 0.5856, 0.2506], ["O", "4e", 0.1295, 0.03, 0.6212], ["Cl", "4e", 0.1753, 0.5742, 0.6635]], "relaxed_in": "r²SCAN+rVV10", "starting_structure": "a measured one from the Crystallography Open Database"}, "ground_state": {"method": "r²SCAN+rVV10", "program": "dft", "energy_above_hull_meV_per_atom": 80, "magnetic_order": "none"}, "notes_on_the_results": {"notes": ["By Löwdin's projections, Sn's valence shell holds 1.78 s and 1.40 p electrons, of which the p orbital along the axis of Vzz holds 0.64 electrons, and the two across it 0.38 each on average. These counts move charge from anions to cations, so they compare only between sites with like neighbours, and to about 0.03 electron. In our tests such counts followed large changes of a gradient, but not always those of about 10%. In a few test crystals an s electron was worth about +3.6 mm/s of shift, and a p electron −0.4."]}, "run_times": {"this_property": ["r²SCAN+rVV10 single point with electric field gradients (52 atoms, 72 k-points): 11 s on 16 vCPUs (AMD EPYC).", "r²SCAN+rVV10 single point (52 atoms, 72 k-points): 37 s on 16 vCPUs (Intel Xeon).", "Together these used 13 vCPU-minutes."]}}